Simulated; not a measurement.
{"property": "segregation of a dopant, solute or vacancy to a planar fault", "host": "Si", "host_structure": "diamond-cubic", "fault": "intrinsic stacking fault on (1 1 1)", "guest": "B on a site of Si, at a charge of −1", "series": ["Guests on sites of Si at the intrinsic stacking fault on (1 1 1) in diamond-cubic Si"], "definition": "A segregation energy is that of the cell with the guest at a site, less that with it at the reference, 12.2 Å from the fault's middle. A negative one means that the fault binds the guest. The cell has a uniform background of opposite charge, and no free carriers. The record is for this charge alone, which needn't be the stable one.", "method": "r²SCAN in VASP 6.6.1, with plane waves and PAW, in a fixed periodic cell of 192 sites, in which the faults lie 25 Å apart and the guest 13.3 Å from its images. The learned potential PET-MAD, which knows no charge, relaxed 24 starts, with the guest or its neighbours pushed off each site. r²SCAN relaxed every atom, from each ideal site, shaken and without symmetry. It took the PAW files Si and B, and our own optimiser moved the atoms. Any Bader charges are critic2's, on VASP's grid, and any moments are within the PAW spheres. The plane waves had a cutoff of 400 eV, with Gaussian smearing of 0.01 eV, and energies are taken to zero width. The k-mesh was 2×2×1, shifted off Γ. Each final structure was run with and without spin, unless it had closed shells and a gap of over 0.4 eV, and the lower state kept. HSE06 and PBEsol repeated the main sites as single points on r²SCAN's structures, at 400 and 400 eV. The structures were scaled by 0.999 for PBEsol, which brings the pure host to that functional's own volume. HSE06 began from r²SCAN's spin, at the one k-point (¼, ¼, ¼) and with a coarser grid for the orbitals, and its energies add r²SCAN's change from those to its own mesh and grid. There is no spin–orbit coupling, and no vibration or temperature. Neighbours are listed out to 2.87 Å, or to 1.22 times the nearest one's distance if that is more. The clean fault's and the perfect crystal's values are from smaller cells, with their own meshes and cutoffs. VASP's warning BRMIX is harmless where it comes from starting a charged cell with neutral atoms' densities.", "known_errors": "No segregation energy has been checked against a measurement. Wider or longer cells moved ten guests' energies by 0.003 eV (3%) on average, and at most by 0.019. A search with about three times the starts, and harder shakes, changed one of 32 cases drawn at random by over 0.01 eV: an interstitial H, by 0.08. None of those guests had a lone pair. Any checks and tests that are quoted were made in another program, our DFT code, on like cells. On 33 cases in semiconductors, the two programs' segregation energies differed on average by 0.005 eV (2%) in r²SCAN and 0.004 (2%) in HSE06, and at most by 0.04 of 1.5 eV.", "doubts": ["Some of these results are doubtful; see the notes after them."], "segregation_energy_on_the_site_nearest_the_fault's_middle_eV": {"r2SCAN": 0.061, "HSE06": 0.049, "PBEsol": 0.051}, "agreement": "The methods agree on the sign. They span 0.012, or 22% of their mean size.", "lowest_site_near_the_fault": {"height_ang": -5.91, "segregation_energy_eV": {"r2SCAN": 0.002, "HSE06": 0.001, "PBEsol": 0.002}}, "sites": [{"height_ang": -0.4, "segregation_energy_eV": {"r2SCAN": 0.061, "HSE06": 0.049, "PBEsol": 0.051}, "r2SCAN": {"without_the_guest": {"stacking": "hexagonal", "neighbours_ang": "3 Si at 2.358, 1 Si at 2.372"}, "neighbours_ang": "3 Si at 2.084, 1 Si at 2.103", "move_off_the_site_ang": 0.0, "bader_charge_e": -1.1, "gap_on_a_mesh_that_misses_the_band_edges_eV": 0.89}}, {"height_ang": -2.77, "segregation_energy_eV": {"r2SCAN": 0.054, "HSE06": 0.045, "PBEsol": 0.047}, "r2SCAN": {"without_the_guest": {"stacking": "hexagonal", "neighbours_ang": "3 Si at 2.357, 1 Si at 2.372"}, "neighbours_ang": "3 Si at 2.085, 1 Si at 2.108", "move_off_the_site_ang": 0.0, "bader_charge_e": -1.1, "gap_on_a_mesh_that_misses_the_band_edges_eV": 0.9}}, {"height_ang": -3.56, "segregation_energy_eV": {"r2SCAN": 0.01}, "r2SCAN": {"without_the_guest": {"stacking": "cubic", "neighbours_ang": "4 Si at 2.356"}, "neighbours_ang": "1 Si at 2.080, 3 Si at 2.085", "move_off_the_site_ang": 0.0, "bader_charge_e": -1.2, "gap_on_a_mesh_that_misses_the_band_edges_eV": 0.92}}, {"height_ang": -5.91, "segregation_energy_eV": {"r2SCAN": 0.002, "HSE06": 0.001, "PBEsol": 0.002}, "r2SCAN": {"without_the_guest": {"stacking": "cubic", "neighbours_ang": "4 Si at 2.355"}, "neighbours_ang": "4 Si at 2.085", "move_off_the_site_ang": 0.0, "bader_charge_e": -1.2, "gap_on_a_mesh_that_misses_the_band_edges_eV": 0.94}}, {"height_ang": -9.84, "segregation_energy_eV": {"r2SCAN": 0.0}, "r2SCAN": {"without_the_guest": {"stacking": "cubic", "neighbours_ang": "4 Si at 2.355"}, "neighbours_ang": "4 Si at 2.084", "move_off_the_site_ang": 0.0, "bader_charge_e": -1.2, "gap_on_a_mesh_that_misses_the_band_edges_eV": 1.0}}, {"height_ang": -12.19, "role": "the reference", "stands_at_eV": 0.0, "r2SCAN": {"without_the_guest": {"stacking": "cubic", "neighbours_ang": "4 Si at 2.355"}, "neighbours_ang": "4 Si at 2.084", "move_off_the_site_ang": 0.0, "bader_charge_e": -1.2, "gap_on_a_mesh_that_misses_the_band_edges_eV": 1.02}}], "clean_fault_r2SCAN": {"energy_mJ_per_m2": 55.2, "expansion_along_the_normal_ang": 0.042, "volume_for_each_site_ang3": 20.16}, "perfect_crystal_r2SCAN": {"space_group": "Fd-3m (227)", "unstrained_cell_to_which_the_indices_refer": {"a_ang": 5.44, "b_ang": 5.44, "c_ang": 5.44, "alpha": 90.0, "beta": 90.0, "gamma": 90.0}, "bulk_modulus_at_fixed_shape_and_sites_GPa": 98, "unstrained_gap_on_its_own_denser_mesh_eV": 0.78}, "structures_r2SCAN": {"about": "The atoms are those nearest the guest, in Å from it, with z along the fault's normal.", "cell_ang": [[11.54, -6.663, 0.0], [0.0, 13.325, 0.0], [0.0, 0.0, 25.168]], "at_a_height_of_-0.4_ang": ["B 0.000 0.000 0.000", "Si 1.701 0.983 0.695", "Si -0.001 -1.964 0.695", "Si -1.701 0.982 0.696", "Si 0.001 0.000 -2.103", "Si 3.771 0.008 0.004", "Si -1.879 -3.270 0.004", "Si 1.878 -3.270 0.004", "Si -3.771 0.008 0.004", "Si 1.893 3.263 0.004", "Si -1.893 3.262 0.004", "Si 1.892 1.093 3.085", "Si 0.000 -2.184 3.086", "Si -1.892 1.093 3.087", "Si -0.001 -2.165 -3.109", "Si -1.875 1.082 -3.109", "Si 1.875 1.083 -3.109", "Si 0.001 0.001 3.959"], "at_the_reference": ["B 0.000 0.000 0.000", "Si 0.000 0.000 2.081", "Si 1.703 0.984 -0.692", "Si 0.000 -1.967 -0.691", "Si -1.704 0.984 -0.692", "Si -1.874 -1.082 3.079", "Si 1.875 -1.082 3.079", "Si 0.000 2.164 3.079", "Si 0.000 -2.189 -3.064", "Si 1.896 1.094 -3.064", "Si -1.896 1.094 -3.064", "Si -3.773 0.011 -0.011", "Si 1.896 3.262 -0.011", "Si 3.774 0.011 -0.011", "Si -1.877 -3.274 -0.011", "Si 1.878 -3.274 -0.011", "Si -1.896 3.263 -0.011"]}, "notes_on_the_results": {"doubts": ["On annealing, donors are measured to lower this fault's energy, and acceptors to leave it unchanged. Like calculations in our DFT code partly miss that: they bind P, As and Sb with their electrons, but also B and Ga with their holes, and they repel ionised P."]}, "run_times": ["r²SCAN relaxation of the perfect crystal, in VASP (2 atoms): 40 s on 16 vCPUs (AMD EPYC).", "r²SCAN relaxation of a fault, with single points of it and of the perfect crystal, in VASP (16 atoms): 158 s on 32 vCPUs (AMD EPYC).", "a search of a guest's sites and forms on the learned potential PET-MAD (192 atoms): 111 s on 16 vCPUs (AMD EPYC).", "r²SCAN runs of the wide cell without a guest, in VASP, 2 runs (192 atoms): 533 to 1,831 s each on 32 vCPUs (AMD EPYC).", "r²SCAN relaxation and single point of a guest at one site, in VASP, 6 runs (192 atoms): 1,729 to 3,031 s each on 32 vCPUs (AMD EPYC).", "HSE06 single points on r²SCAN's structures, in VASP, 4 runs (192 atoms): 1,420 to 1,754 s each on 32 vCPUs (AMD EPYC, Intel Xeon).", "PBEsol search for the perfect crystal's volume, in VASP (2 atoms): 10 s on 16 vCPUs (Intel Xeon).", "PBEsol single points on r²SCAN's structures, in VASP, 4 runs (192 atoms): 184 to 302 s each on 32 vCPUs (AMD EPYC, Intel Xeon)."]}